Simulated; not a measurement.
{"material": "amorphous SiO₂/largely crystalline HfO₂ with an oxide layer of 50% Ca and 50% Na", "family": "dipole layers between amorphous silica and largely crystalline hafnia", "design": {"dopant": "Na", "codopant": "Ca", "share": 50}, "added_cations_1e14_per_cm2": {"Ca": 3.63, "Na": 3.63}, "method": "Learned potentials made this structure. NEP89 quenched the two films, and PET-MAD relaxed them, and then, with every mass set to 25 u, melted the middle of the stack at 5000 K, held it at 3200 K for 4.5 ps, cooled it to 1400 K in 9 ps and then to 100 K, and relaxed it. r²SCAN at 500 eV (PAW, Γ point, dipole correction) then relaxed it for up to 12 steps, towards 0.12 eV/Å. Atoms tagged 0 stayed where the potentials put them, and those tagged 2 moved as one body. The undoped stacks' and crystalline oxides' values were calculated beforehand in the DFT code, with the same PAW files. A threshold shift is the vacuum step of a blank, which is the same stack with a layer of HfO₂, less this stack's.", "check_against_measurements": "This method missed its check: for six elements, differences between mean shifts were 0.32 V off, where 0.25 was allowed and predicting no change gives 0.44. That supports a large change's direction, and not its size. The other quantities are unchecked. No measured shift was compared for Ca. No measured shift was compared for Na.", "limits": "There is no silicon channel, gate metal or fixed charge, and the layer was put at the interface by hand. The potentials have no explicit long-range electrostatics. PET-MAD's energies favour large dipoles more than r²SCAN's do, so it probably exaggerates differences between layers. The slab's free faces can set its gap. The melt's height is fixed by an assumed volume for each oxide, which the added thickness mostly repeats.", "note": "This is one small glass. Its step scatters from glass to glass by 0.6 to 1.2 V, depending on the layer, so only the mean of many is a prediction. A state's shares are as the DFT code divides it among the atoms, and another division would give other shares.", "zero_of_the_shifts": "The blank only adds HfO₂ to HfO₂, which should shift nothing, yet its vacuum step lies 0.26 ± 0.05 V from that of the stack with no layer, for an unknown cause. So the zero of these shifts is unsure by about that much, and those from the blank were mostly more negative than the measured ones.", "threshold_shift_of_all_cells_V": {"mean": -1.185, "standard_error": 0.087, "cells": 128, "mean_from_the_stack_with_no_layer": -0.92}, "r2SCAN": {"vacuum_step_hafnia_less_silica_eV": 0.596, "slab_gap_eV": 3.681, "highest_filled_state_shares": {"O": 0.95, "Si": 0.0, "Hf": 0.05, "Ca": 0.0, "Na": 0.01}, "lowest_empty_state_shares": {"O": 0.69, "Si": 0.28, "Hf": 0.0, "Ca": 0.01, "Na": 0.02}, "threshold_shift_V": -2.236, "largest_force_left_eV_per_angstrom": 0.175, "dopants": {"Ca": {"effective_coordination_number": 3.73, "oxygen_bond_angstrom": 2.286, "share_of_its_oxygens_on_Si": 0.57, "share_of_its_oxygens_on_Hf": 0.5}, "Na": {"effective_coordination_number": 4.12, "oxygen_bond_angstrom": 2.315, "share_of_its_oxygens_on_Si": 0.53, "share_of_its_oxygens_on_Hf": 0.47}}, "Si_O_Si_bridges": 44, "oxygens_on_one_Si": 8, "O_O_bonds": 0}, "HSE06_on_that_structure": {"vacuum_step_hafnia_less_silica_eV": 0.483, "slab_gap_eV": 4.66}, "structure_from_the_learned_potentials": {"cell_angstrom": [10.5, 10.5, 28.0], "elements": "O O Si O Si O Si O O O O Si O Si O O Si O O O O O O Si O O O O Si O O O Si Si Si O O Si O O Si O Si O O Si Si O O Si O Si Si O Si Si O O O O O O O O O O O Si O O Si Si O O Hf Hf O O O Hf Hf O O O O Hf Hf O Hf O Hf Hf O O O O O O O Hf Hf O O O O O O O O O Hf Hf O O O Hf Hf O O Hf O Hf O O O O Hf O Hf Hf O Hf Hf O O O O O Hf O Hf O O O O Ca Na Ca Ca Na O Na O Na O O Ca O", "tags": "00001100111011010101000000110000100001011011001110101111010001100100101011122122111212212221211121221111211112211212122221222111222112221212122111111111111111", "positions_angstrom": [[2.664, 7.051, 7.273], [5.564, 3.476, 7.744], [6.219, 0.589, 6.774], [2.446, 10.055, 8.684], [5.442, 2.773, 11.231], [7.061, 0.093, 10.257], [6.163, 3.412, 6.244], [1.375, 8.033, 5.24], [6.32, 10.076, 12.801], [6.573, 6.864, 9.828], [9.812, 8.563, 11.563], [8.824, 4.387, 7.062], [5.156, 6.703, 12.024], [7.28, 10.481, 14.074], [7.292, 1.156, 7.886], [0.234, 5.995, 11.624], [5.41, 6.345, 5.75], [3.96, 7.075, 9.628], [6.736, 7.254, 5.441], [0.407, 10.11, 9.982], [0.376, 8.959, 7.491], [8.032, 5.595, 7.742], [9.531, 3.603, 8.302], [0.558, 3.048, 8.324], [3.46, 4.846, 8.322], [6.916, 9.828, 6.04], [0.77, 4.058, 13.376], [5.564, 3.509, 12.638], [0.179, 8.973, 5.893], [4.008, 6.889, 5.056], [3.392, 2.081, 8.344], [5.607, 4.732, 5.426], [10.079, 4.727, 12.539], [7.649, 8.38, 6.232], [3.836, 6.4, 8.2], [9.908, 4.815, 5.921], [5.872, 1.86, 5.777], [0.303, 9.951, 11.636], [5.21, 6.528, 7.349], [1.114, 7.721, 9.739], [10.09, 2.233, 10.783], [7.77, 8.082, 7.842], [5.211, 7.403, 10.621], [9.145, 6.901, 9.695], [9.162, 8.438, 5.594], [3.307, 0.58, 7.722], [7.81, 6.776, 8.815], [9.511, 3.513, 11.529], [3.038, 6.593, 18.201], [0.934, 4.253, 5.816], [8.744, 5.236, 13.255], [4.21, 3.451, 8.608], [7.477, 1.478, 9.495], [4.938, 1.201, 11.287], [1.166, 9.137, 8.918], [5.82, 10.342, 11.316], [0.987, 2.714, 5.194], [4.416, 3.553, 10.226], [1.383, 4.032, 7.345], [1.86, 5.415, 5.182], [4.829, 0.07, 7.47], [0.881, 2.738, 9.88], [9.062, 1.544, 9.727], [2.594, 0.757, 6.267], [7.766, 3.491, 6.262], [6.786, 2.707, 10.25], [0.278, 0.039, 5.387], [2.464, 6.873, 5.653], [5.133, 9.024, 10.714], [0.528, 1.597, 7.576], [10.355, 7.249, 10.71], [1.073, 1.298, 6.046], [0.454, 5.188, 17.369], [5.824, 6.991, 19.446], [6.714, 5.186, 18.883], [2.523, 8.686, 22.523], [1.053, 8.689, 21.13], [0.896, 1.808, 17.347], [9.024, 8.697, 20.922], [2.525, 1.684, 22.523], [5.091, 10.435, 17.286], [6.459, 10.406, 19.198], [10.348, 0.042, 15.508], [1.377, 10.437, 22.944], [5.657, 5.314, 17.256], [2.524, 5.182, 22.521], [10.441, 3.435, 21.407], [6.162, 1.669, 17.299], [7.778, 5.188, 22.507], [3.822, 6.935, 22.893], [5.187, 6.937, 21.417], [7.158, 1.892, 18.926], [3.821, 10.435, 22.898], [0.284, 3.626, 19.388], [1.185, 10.305, 18.987], [6.162, 8.492, 17.413], [9.024, 1.687, 20.925], [8.292, 9.168, 14.144], [1.056, 5.185, 21.124], [5.185, 10.436, 21.42], [9.871, 3.197, 17.565], [6.147, 7.091, 15.146], [3.683, 8.726, 16.799], [8.213, 6.647, 18.543], [3.77, 8.69, 20.937], [6.428, 10.152, 15.451], [9.231, 7.18, 15.746], [5.759, 3.414, 19.394], [8.081, 3.747, 18.374], [6.299, 8.688, 21.124], [5.188, 3.436, 21.417], [1.766, 5.095, 19.014], [3.583, 1.266, 16.92], [6.302, 1.685, 21.131], [3.495, 5.786, 15.179], [10.443, 6.937, 21.406], [2.499, 8.591, 18.437], [9.074, 6.94, 22.875], [6.631, 10.434, 22.942], [7.776, 8.688, 22.509], [9.027, 5.188, 20.922], [4.54, 6.802, 16.46], [1.377, 3.437, 22.944], [9.073, 10.439, 22.886], [3.773, 1.683, 20.937], [3.778, 10.236, 18.891], [2.526, 1.489, 18.561], [0.878, 8.491, 17.119], [7.779, 1.685, 22.513], [10.439, 10.439, 21.41], [3.822, 3.432, 22.893], [7.516, 8.292, 15.853], [10.304, 10.451, 17.428], [6.302, 5.188, 21.123], [6.632, 3.44, 22.938], [1.38, 6.934, 22.938], [8.766, 9.0, 17.729], [9.072, 3.438, 22.878], [7.225, 8.467, 19.107], [3.773, 5.182, 20.937], [9.989, 7.017, 17.609], [1.055, 1.688, 21.128], [6.633, 6.938, 22.937], [8.951, 1.334, 18.085], [7.952, 1.417, 13.908], [10.31, 1.841, 14.239], [4.595, 3.338, 17.166], [0.135, 8.645, 14.528], [4.032, 5.201, 13.103], [8.813, 9.62, 9.158], [10.332, 1.043, 11.899], [7.281, 6.985, 13.004], [2.859, 3.487, 18.625], [1.338, 4.865, 15.342], [9.413, 3.321, 15.664], [0.601, 6.956, 19.356], [7.589, 3.624, 14.337], [1.282, 9.624, 12.803]]}, "structure_after_r2SCAN": {"cell_angstrom": [10.5, 10.5, 28.0], "elements": "O O Si O Si O Si O O O O Si O Si O O Si O O O O O O Si O O O O Si O O O Si Si Si O O Si O O Si O Si O O Si Si O O Si O Si Si O Si Si O O O O O O O O O O O Si O O Si Si O O Hf Hf O O O Hf Hf O O O O Hf Hf O Hf O Hf Hf O O O O O O O Hf Hf O O O O O O O O O Hf Hf O O O Hf Hf O O Hf O Hf O O O O Hf O Hf Hf O Hf Hf O O O O O Hf O Hf O O O O Ca Na Ca Ca Na O Na O Na O O Ca O", "tags": "00001100111011010101000000110000100001011011001110101111010001100100101011122122111212212221211121221111211112211212122221222111222112221212122111111111111111", "positions_angstrom": [[2.664, 7.051, 7.273], [5.564, 3.476, 7.744], [6.219, 0.589, 6.774], [2.446, 10.055, 8.684], [5.389, 2.646, 11.244], [7.042, -0.0, 10.148], [6.163, 3.412, 6.244], [1.375, 8.033, 5.24], [6.885, 10.35, 12.762], [6.591, 6.793, 9.854], [9.797, 8.61, 11.485], [8.824, 4.387, 7.062], [5.003, 6.359, 11.934], [7.775, 10.547, 14.137], [7.292, 1.156, 7.886], [0.153, 6.047, 11.661], [5.41, 6.345, 5.75], [4.017, 7.183, 9.575], [6.736, 7.254, 5.441], [0.394, 10.131, 9.922], [0.376, 8.959, 7.491], [8.032, 5.595, 7.742], [9.531, 3.603, 8.302], [0.558, 3.048, 8.324], [3.46, 4.846, 8.322], [6.916, 9.828, 6.04], [1.319, 4.255, 13.137], [5.426, 3.413, 12.613], [0.179, 8.973, 5.893], [4.008, 6.889, 5.056], [3.392, 2.081, 8.344], [5.607, 4.732, 5.426], [10.35, 4.696, 12.626], [7.649, 8.38, 6.232], [3.836, 6.4, 8.2], [9.908, 4.815, 5.921], [5.872, 1.86, 5.777], [0.351, 9.916, 11.571], [5.21, 6.528, 7.349], [1.115, 7.722, 9.733], [10.15, 2.214, 10.807], [7.77, 8.082, 7.842], [5.224, 7.283, 10.694], [9.163, 6.91, 9.657], [9.162, 8.438, 5.594], [3.307, 0.58, 7.722], [7.806, 6.77, 8.818], [9.73, 3.498, 11.633], [3.908, 6.401, 18.099], [0.934, 4.253, 5.816], [9.122, 4.952, 13.617], [4.21, 3.451, 8.608], [7.476, 1.433, 9.502], [4.986, 1.04, 11.344], [1.169, 9.134, 8.909], [6.015, 10.281, 11.426], [0.987, 2.714, 5.194], [4.38, 3.438, 10.217], [1.383, 4.032, 7.345], [1.86, 5.415, 5.182], [4.829, 0.07, 7.47], [0.908, 2.718, 9.86], [9.048, 1.568, 9.8], [2.594, 0.757, 6.267], [7.766, 3.491, 6.262], [6.746, 2.622, 10.274], [0.278, 0.039, 5.387], [2.464, 6.873, 5.653], [5.352, 8.853, 11.108], [0.528, 1.597, 7.576], [10.343, 7.268, 10.703], [1.073, 1.298, 6.046], [1.223, 5.093, 17.39], [6.657, 6.824, 19.34], [7.492, 5.047, 18.715], [3.618, 8.526, 22.472], [2.148, 8.529, 21.079], [1.712, 1.619, 17.411], [10.118, 8.538, 20.872], [3.62, 1.524, 22.472], [5.754, 10.245, 17.224], [7.12, 10.263, 19.133], [11.145, -0.033, 15.502], [2.472, 10.278, 22.893], [6.476, 5.122, 17.032], [3.619, 5.022, 22.47], [11.536, 3.276, 21.357], [6.929, 1.49, 17.154], [8.872, 5.028, 22.456], [4.917, 6.775, 22.842], [6.282, 6.777, 21.367], [7.909, 1.715, 18.763], [4.916, 10.276, 22.847], [1.217, 3.462, 19.34], [1.837, 10.144, 19.079], [7.004, 8.331, 17.314], [10.119, 1.527, 20.874], [8.91, 9.331, 14.146], [2.151, 5.025, 21.074], [6.28, 10.277, 21.369], [10.75, 3.053, 17.616], [6.772, 6.963, 14.98], [4.45, 8.526, 16.73], [9.045, 6.478, 18.546], [4.864, 8.531, 20.886], [6.857, 9.966, 15.374], [9.948, 7.113, 15.727], [6.658, 3.276, 19.306], [8.814, 3.631, 17.974], [7.394, 8.528, 21.073], [6.283, 3.276, 21.366], [2.664, 4.954, 18.934], [4.328, 1.123, 16.963], [7.396, 1.525, 21.08], [3.999, 5.651, 15.123], [11.537, 6.777, 21.355], [3.204, 8.376, 18.411], [10.169, 6.78, 22.825], [7.726, 10.275, 22.891], [8.871, 8.528, 22.458], [10.122, 5.029, 20.872], [5.177, 6.6, 16.31], [2.472, 3.277, 22.893], [10.167, 10.28, 22.835], [4.868, 1.524, 20.886], [4.385, 10.005, 18.822], [3.28, 1.324, 18.642], [1.662, 8.394, 17.042], [8.874, 1.526, 22.462], [11.534, 10.28, 21.359], [4.916, 3.272, 22.842], [8.151, 8.138, 15.645], [11.086, 10.325, 17.43], [7.396, 5.028, 21.072], [7.727, 3.28, 22.888], [2.474, 6.774, 22.888], [9.6, 8.874, 17.764], [10.167, 3.278, 22.828], [8.04, 8.321, 19.0], [4.868, 5.023, 20.886], [10.762, 6.93, 17.594], [2.15, 1.528, 21.077], [7.728, 6.779, 22.886], [9.729, 1.224, 18.029], [8.419, 1.506, 14.27], [10.744, 1.645, 14.19], [5.296, 3.146, 17.025], [0.848, 8.592, 14.528], [3.747, 4.872, 12.983], [8.811, 9.51, 9.285], [10.423, 1.0, 11.888], [7.02, 5.807, 12.978], [3.728, 3.337, 18.604], [1.578, 4.817, 15.255], [10.479, 3.229, 15.679], [1.58, 6.894, 19.248], [8.322, 3.595, 15.344], [1.475, 9.529, 12.576]]}, "run_times": ["melt and quench of 2 cells with the learned potential PET-MAD, 64 runs (158 atoms): 2,185 to 5,118 s each on 4 vCPUs (AMD EPYC, Intel Xeon).", "r²SCAN relaxation, 128 runs (158 atoms): 114 to 1,376 s each on 16 vCPUs (AMD EPYC, Intel Xeon).", "HSE06 single point, 4 runs (158 atoms): 381 to 628 s each on 16 vCPUs (AMD EPYC)."]}